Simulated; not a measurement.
{"material": "amorphous SiO₂/largely crystalline HfO₂ with an oxide layer of 50% B and 50% P", "family": "dipole layers between amorphous silica and largely crystalline hafnia", "design": {"dopant": "P", "codopant": "B", "share": 50}, "added_cations_1e14_per_cm2": {"B": 3.63, "P": 3.63}, "method": "Learned potentials made this structure. NEP89 quenched the two films, and PET-MAD relaxed them, and then, with every mass set to 25 u, melted the middle of the stack at 5000 K, held it at 3200 K for 4.5 ps, cooled it to 1400 K in 9 ps and then to 100 K, and relaxed it. r²SCAN at 500 eV (PAW, Γ point, dipole correction) then relaxed it for up to 12 steps, towards 0.12 eV/Å. Atoms tagged 0 stayed where the potentials put them, and those tagged 2 moved as one body. The undoped stacks' and crystalline oxides' values were calculated beforehand in the DFT code, with the same PAW files. A threshold shift is the vacuum step of a blank, which is the same stack with a layer of HfO₂, less this stack's. In trials with P alone, no chain of bonds joined the silica to the hafnia in 3 of 16 cells. The shift of such a cell is that of two separate faces with the oxide between them, and not of a bonded gate stack.", "check_against_measurements": "This method missed its check: for six elements, differences between mean shifts were 0.32 V off, where 0.25 was allowed and predicting no change gives 0.44. That supports a large change's direction, and not its size. The other quantities are unchecked. No measured shift was compared for B. No measured shift was compared for P.", "limits": "There is no silicon channel, gate metal or fixed charge, and the layer was put at the interface by hand. The potentials have no explicit long-range electrostatics. PET-MAD's energies favour large dipoles more than r²SCAN's do, so it probably exaggerates differences between layers. The slab's free faces can set its gap. The melt's height is fixed by an assumed volume for each oxide, which the added thickness mostly repeats.", "note": "This is one small glass. Its step scatters from glass to glass by 0.6 to 1.2 V, depending on the layer, so only the mean of many is a prediction. A state's shares are as the DFT code divides it among the atoms, and another division would give other shares.", "zero_of_the_shifts": "The blank only adds HfO₂ to HfO₂, which should shift nothing, yet its vacuum step lies 0.26 ± 0.05 V from that of the stack with no layer, for an unknown cause. So the zero of these shifts is unsure by about that much, and those from the blank were mostly more negative than the measured ones.", "threshold_shift_of_all_cells_V": {"mean": -0.343, "standard_error": 0.113, "cells": 126, "mean_from_the_stack_with_no_layer": -0.078}, "r2SCAN": {"vacuum_step_hafnia_less_silica_eV": -1.199, "slab_gap_eV": 4.167, "highest_filled_state_shares": {"O": 0.96, "Si": 0.0, "Hf": 0.04, "B": 0.0, "P": 0.0}, "lowest_empty_state_shares": {"O": 0.39, "Si": 0.0, "Hf": 0.61, "B": 0.0, "P": 0.0}, "threshold_shift_V": 0.224, "largest_force_left_eV_per_angstrom": 0.03, "dopants": {"B": {"effective_coordination_number": 2.95, "oxygen_bond_angstrom": 1.363, "share_of_its_oxygens_on_Si": 0.0, "share_of_its_oxygens_on_Hf": 0.5}, "P": {"effective_coordination_number": 3.97, "oxygen_bond_angstrom": 1.536, "share_of_its_oxygens_on_Si": 0.06, "share_of_its_oxygens_on_Hf": 0.75}}, "Si_O_Si_bridges": 47, "oxygens_on_one_Si": 3, "O_O_bonds": 0}, "structure_from_the_learned_potentials": {"cell_angstrom": [10.5, 10.5, 30.0], "elements": "O O O O O O Si O Si Si Si O O O O O Si Si Si O O O O O O Si Si Si O O O Si O O O O Si O O O O Si O O O O Si Si O O Si Si O O Si O O O O O Si Si Si Si O O O Si O O O Si O O Hf O O Hf O Hf O O O Hf O Hf O O O O Hf O Hf Hf Hf Hf O O O O O O Hf O O O Hf O Hf O O O O Hf O O Hf Hf O O O Hf O O Hf O Hf O O O Hf Hf O O O Hf Hf O O O O Hf O O O B P O P O O P O O B O O O O P B O O B O O O O", "tags": "101110011011010001010010011000100001011110010000100011110011111001010101211122122221221112212111211211222111121122221212211221122111221221112221111111111111111111111111", "positions_angstrom": [[7.873, 2.603, 10.084], [5.072, 6.774, 6.732], [5.98, 4.171, 9.691], [7.735, 4.626, 11.752], [1.019, 8.3, 12.197], [7.881, 7.636, 6.394], [1.552, 8.604, 6.737], [4.356, 7.523, 12.943], [4.626, 5.073, 9.786], [4.148, 9.952, 6.569], [8.076, 0.19, 11.887], [5.182, 6.481, 10.308], [2.979, 3.093, 6.639], [3.365, 2.252, 12.623], [3.766, 5.393, 8.461], [9.77, 1.144, 8.826], [4.413, 2.364, 6.87], [5.297, 8.938, 12.789], [8.202, 1.289, 9.23], [3.727, 4.251, 10.868], [1.189, 4.68, 8.221], [5.832, 3.13, 6.562], [1.627, 0.32, 12.33], [2.469, 7.542, 7.601], [9.342, 5.638, 5.673], [0.939, 6.731, 11.843], [3.195, 0.697, 12.129], [9.357, 4.074, 6.12], [6.7, 7.83, 8.586], [0.802, 9.751, 7.6], [1.145, 6.468, 10.228], [0.252, 5.694, 9.082], [4.373, 0.968, 6.022], [9.897, 6.681, 8.081], [2.63, 5.498, 6.138], [7.867, 6.967, 10.7], [3.447, 0.871, 9.023], [7.816, 0.084, 10.258], [0.602, 9.836, 10.151], [5.793, 2.966, 12.062], [9.935, 6.19, 12.211], [7.42, 2.819, 6.842], [1.883, 1.278, 8.84], [4.227, 4.788, 13.356], [0.444, 3.66, 6.032], [4.423, 2.023, 8.459], [1.805, 4.212, 6.764], [0.62, 0.262, 8.84], [8.177, 1.684, 12.491], [3.784, 10.035, 8.162], [9.432, 7.019, 6.541], [6.34, 7.835, 7.008], [4.184, 10.164, 12.898], [9.584, 4.981, 9.953], [6.42, 7.517, 10.192], [2.094, 6.084, 12.766], [8.34, 2.939, 5.434], [7.462, 1.465, 7.775], [3.282, 6.436, 15.184], [3.694, 0.625, 10.586], [4.215, 3.584, 12.274], [8.785, 5.71, 11.168], [3.515, 6.284, 13.562], [3.541, 6.37, 7.187], [8.438, 3.956, 7.518], [5.924, 8.628, 11.27], [2.795, 9.296, 5.864], [6.888, 3.551, 10.896], [5.598, 9.187, 6.444], [9.483, 9.942, 12.223], [0.24, 7.899, 5.998], [0.529, 9.757, 11.76], [7.807, 3.076, 22.548], [5.692, 4.241, 16.222], [0.753, 2.842, 20.738], [7.822, 3.135, 14.709], [7.807, 10.078, 22.548], [3.969, 1.323, 23.045], [1.221, 4.708, 21.074], [1.303, 6.572, 24.14], [7.851, 1.325, 24.505], [10.335, 6.574, 22.746], [10.334, 3.074, 22.748], [4.522, 3.018, 20.281], [2.598, 4.822, 24.516], [1.304, 3.072, 24.141], [9.13, 8.311, 20.917], [1.243, 8.72, 20.5], [9.397, 1.596, 20.97], [7.85, 4.824, 24.503], [6.558, 3.071, 24.135], [3.947, 8.326, 20.873], [9.221, 4.823, 23.032], [8.205, 3.099, 20.06], [9.54, 4.928, 17.747], [4.569, 6.717, 19.817], [0.157, 1.322, 24.561], [6.283, 6.467, 16.668], [8.651, 6.557, 16.94], [5.411, 1.321, 24.566], [10.168, 3.347, 19.164], [3.915, 1.272, 20.956], [1.304, 10.071, 24.141], [0.157, 4.823, 24.562], [2.557, 6.576, 22.559], [4.367, 4.929, 20.867], [6.717, 1.663, 13.876], [8.804, 4.745, 21.062], [2.822, 10.037, 20.334], [10.333, 10.072, 22.749], [6.489, 7.048, 19.72], [9.731, 8.582, 18.458], [5.082, 10.072, 22.753], [6.558, 6.571, 24.134], [2.598, 1.326, 24.517], [5.41, 8.321, 24.566], [2.836, 6.551, 17.113], [9.221, 1.323, 23.033], [10.272, 9.752, 16.245], [2.556, 3.077, 22.558], [7.808, 6.576, 22.548], [1.165, 6.602, 20.588], [2.546, 6.462, 19.225], [2.598, 8.324, 24.514], [3.97, 8.322, 23.043], [4.567, 5.457, 17.938], [8.28, 6.56, 20.28], [5.411, 4.822, 24.566], [7.85, 8.324, 24.502], [10.156, 6.191, 19.301], [10.101, 10.025, 20.044], [10.227, 1.132, 17.122], [0.156, 8.321, 24.563], [5.082, 3.072, 22.753], [1.435, 2.206, 17.237], [6.558, 10.071, 24.135], [9.221, 8.322, 23.032], [1.273, 0.896, 20.413], [6.301, 2.682, 19.705], [3.931, 10.192, 18.639], [5.082, 6.571, 22.751], [3.969, 4.822, 23.044], [2.556, 10.078, 22.558], [1.076, 10.088, 18.225], [7.91, 4.778, 18.81], [4.421, 9.308, 17.771], [0.303, 8.944, 17.445], [9.138, 0.663, 18.663], [9.103, 3.131, 15.528], [7.42, 8.495, 16.342], [9.961, 1.904, 15.182], [6.371, 9.426, 15.689], [2.844, 3.132, 19.052], [9.802, 4.484, 15.633], [4.86, 3.206, 15.903], [4.161, 7.964, 17.878], [6.724, 10.283, 12.764], [5.825, 8.727, 14.436], [8.812, 2.844, 17.062], [2.462, 3.263, 17.548], [7.482, 7.107, 16.66], [7.029, 0.262, 15.37], [5.225, 9.749, 16.69], [5.564, 5.36, 16.989], [5.12, 2.383, 14.894], [1.876, 4.657, 17.252], [1.212, 7.781, 17.016], [3.713, 2.97, 16.705]]}, "structure_after_r2SCAN": {"cell_angstrom": [10.5, 10.5, 30.0], "elements": "O O O O O O Si O Si Si Si O O O O O Si Si Si O O O O O O Si Si Si O O O Si O O O O Si O O O O Si O O O O Si Si O O Si Si O O Si O O O O O Si Si Si Si O O O Si O O O Si O O Hf O O Hf O Hf O O O Hf O Hf O O O O Hf O Hf Hf Hf Hf O O O O O O Hf O O O Hf O Hf O O O O Hf O O Hf Hf O O O Hf O O Hf O Hf O O O Hf Hf O O O Hf Hf O O O O Hf O O O B P O P O O P O O B O O O O P B O O B O O O O", "tags": "101110011011010001010010011000100001011110010000100011110011111001010101211122122221221112212111211211222111121122221212211221122111221221112221111111111111111111111111", "positions_angstrom": [[7.901, 2.612, 10.058], [5.072, 6.774, 6.732], [6.024, 4.19, 9.613], [7.739, 4.636, 11.722], [1.075, 8.283, 12.186], [7.881, 7.636, 6.394], [1.552, 8.604, 6.737], [4.408, 7.535, 12.859], [4.656, 5.065, 9.755], [4.148, 9.952, 6.569], [8.13, 0.156, 11.819], [5.211, 6.46, 10.312], [2.979, 3.093, 6.639], [3.395, 2.242, 12.593], [3.766, 5.393, 8.461], [9.77, 1.144, 8.826], [4.413, 2.364, 6.87], [5.33, 8.96, 12.715], [8.202, 1.289, 9.23], [3.768, 4.195, 10.802], [1.189, 4.68, 8.221], [5.832, 3.13, 6.562], [1.637, 0.313, 12.328], [2.469, 7.542, 7.601], [9.342, 5.638, 5.673], [0.973, 6.722, 11.818], [3.206, 0.684, 12.119], [9.357, 4.074, 6.12], [6.7, 7.83, 8.586], [0.802, 9.751, 7.6], [1.151, 6.478, 10.202], [0.252, 5.694, 9.082], [4.373, 0.968, 6.022], [9.897, 6.681, 8.081], [2.63, 5.498, 6.138], [7.89, 6.977, 10.698], [3.447, 0.871, 9.023], [7.834, 0.052, 10.203], [0.626, 9.828, 10.144], [5.838, 2.938, 11.97], [9.968, 6.187, 12.198], [7.42, 2.819, 6.842], [1.883, 1.278, 8.84], [4.326, 4.787, 13.246], [0.444, 3.66, 6.032], [4.423, 2.023, 8.459], [1.805, 4.212, 6.764], [0.62, 0.262, 8.84], [8.324, 1.653, 12.382], [3.784, 10.035, 8.162], [9.432, 7.019, 6.541], [6.34, 7.835, 7.008], [4.192, 10.151, 12.885], [9.589, 4.977, 9.948], [6.44, 7.507, 10.179], [2.16, 6.05, 12.68], [8.34, 2.939, 5.434], [7.462, 1.465, 7.775], [3.402, 6.414, 15.052], [3.704, 0.608, 10.579], [4.262, 3.548, 12.21], [8.805, 5.719, 11.163], [3.595, 6.271, 13.442], [3.541, 6.37, 7.187], [8.438, 3.956, 7.518], [5.945, 8.652, 11.203], [2.795, 9.296, 5.864], [6.915, 3.577, 10.829], [5.598, 9.187, 6.444], [9.494, 9.85, 12.184], [0.24, 7.899, 5.998], [0.556, 9.732, 11.749], [8.008, 3.107, 22.238], [5.857, 4.315, 15.992], [0.972, 2.885, 20.438], [7.979, 3.213, 14.486], [8.008, 10.108, 22.239], [4.17, 1.353, 22.736], [1.412, 4.758, 20.791], [1.504, 6.602, 23.831], [8.052, 1.355, 24.196], [10.536, 6.604, 22.437], [10.535, 3.104, 22.439], [4.725, 3.048, 19.956], [2.799, 4.853, 24.207], [1.504, 3.102, 23.831], [9.367, 8.316, 20.614], [1.446, 8.781, 20.153], [9.611, 1.634, 20.661], [8.051, 4.854, 24.194], [6.759, 3.101, 23.825], [4.168, 8.384, 20.583], [9.422, 4.853, 22.723], [8.441, 3.114, 19.661], [9.834, 4.978, 17.409], [4.779, 6.742, 19.593], [0.358, 1.352, 24.251], [6.49, 6.527, 16.458], [8.882, 6.579, 16.622], [5.612, 1.352, 24.256], [10.412, 3.408, 18.864], [4.129, 1.316, 20.652], [1.505, 10.101, 23.831], [0.358, 4.854, 24.253], [2.758, 6.606, 22.249], [4.576, 4.937, 20.582], [6.849, 1.715, 13.741], [8.997, 4.751, 20.742], [3.023, 10.086, 20.061], [10.534, 10.102, 22.44], [6.695, 7.04, 19.422], [9.851, 8.646, 18.16], [5.282, 10.102, 22.444], [6.758, 6.601, 23.824], [2.799, 1.356, 24.208], [5.611, 8.351, 24.256], [2.97, 6.625, 16.951], [9.422, 1.353, 22.724], [10.36, 9.739, 15.902], [2.757, 3.107, 22.248], [8.009, 6.606, 22.238], [1.32, 6.657, 20.336], [2.752, 6.503, 19.027], [2.799, 8.355, 24.205], [4.171, 8.352, 22.734], [4.748, 5.527, 17.716], [8.496, 6.562, 19.954], [5.612, 4.852, 24.256], [8.051, 8.354, 24.193], [10.379, 6.242, 18.987], [10.288, 10.082, 19.728], [10.391, 1.144, 16.77], [0.357, 8.351, 24.253], [5.283, 3.102, 22.444], [1.58, 2.258, 16.917], [6.759, 10.101, 23.826], [9.422, 8.352, 22.723], [1.477, 0.928, 20.083], [6.504, 2.741, 19.392], [4.073, 10.282, 18.345], [5.283, 6.601, 22.442], [4.17, 4.852, 22.735], [2.757, 10.108, 22.249], [1.186, 10.147, 17.851], [8.176, 4.81, 18.466], [4.593, 9.374, 17.526], [0.405, 8.977, 17.12], [9.317, 0.78, 18.352], [9.314, 3.188, 15.213], [7.649, 8.528, 16.112], [10.122, 1.939, 14.84], [6.584, 9.456, 15.505], [2.993, 3.163, 18.761], [10.048, 4.516, 15.277], [4.984, 3.324, 15.671], [4.305, 8.038, 17.624], [6.729, 10.35, 12.642], [5.973, 8.73, 14.298], [9.066, 2.913, 16.757], [2.545, 3.353, 17.282], [7.701, 7.134, 16.402], [7.244, 0.29, 15.184], [5.473, 9.805, 16.518], [5.742, 5.437, 16.758], [5.247, 2.424, 14.728], [1.886, 4.74, 17.09], [1.332, 7.812, 16.748], [3.767, 3.216, 16.376]]}, "run_times": ["melt and quench of 2 cells with the learned potential PET-MAD, 64 runs (168 atoms): 2,124 to 6,098 s each on 4 vCPUs (AMD EPYC, Intel Xeon).", "r²SCAN relaxation, 128 runs (168 atoms): 118 to 1,279 s each on 16 vCPUs (AMD EPYC, Intel Xeon).", "HSE06 single point, 4 runs (168 atoms): 417 to 1,063 s each on 16 vCPUs (AMD EPYC, Intel Xeon)."]}